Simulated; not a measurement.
{"step": "Ru(PhEt)(chd)* → Ru(chd)* + PhEt*", "covered_by": "H*, 8 in the cell, or 5.0 a nm²", "abbreviations": {"PhEt": "ethylbenzene, C8H10", "chd": "1,3-cyclohexadiene, C6H8"}, "face": "Ru(0001)", "about": "Part of a network of reactions for the thermal atomic layer deposition of Ru on itself. The slab was cut from the crystal at rev-vdW-DF2's lattice (a = 2.711, c = 4.276 Å), and is 6.4 Å thick, with its lowest 50% of atoms held. In rev-vdW-DF2's tests of this slab with Cl, CO and an adatom, a finer k-mesh than the energies' moved an energy of adsorption by up to 0.01 eV (0.5%), a wider cell (where the site was the same) by 0.01 eV (0.6%), and more held layers by 0.07 eV (3.3%), where the percentages are of those energies' mean size.", "method": "Plane-wave PAW DFT in our DFT code. rev-vdW-DF2 made the structures and vibrations, from starts that learned potentials proposed, and r²SCAN+rVV10, optB88-vdW and RPBE are single points on those structures. optB88-vdW is close kin to rev-vdW-DF2, so their agreement shows little. RPBE has no dispersion, so it binds large fragments too weakly, to the slab and to each other. A star marks what is adsorbed. Energies are electronic, with no zero-point energy unless they say so. PET-MAD ran with D3 dispersion. The slab is Ru100, with its lowest 50 atoms held, in a cell of 1.59 nm² by 27.5 Å, with a dipole correction. Its k-mesh is 2×2 shifted for structures and 3×3 shifted for energies, which are extrapolated from a Gaussian smearing of 0.2 eV. Each energy had a search for lower electronic states. rev-vdW-DF2's also tested for a magnet, and the other methods have spin only where it found one. In a bond or a structure the slab's atoms are marked (s) and the layer's (l), and z is from the slab's highest atom under the layer alone. Atoms count as bonded within 1.22 times the sum of their covalent radii plus 0.1 Å, and hollows of different stacking aren't told apart. Wavenumbers are with the slab held still, so by the reduced mass the stretch of a bond to one of its atoms is too low, by up to about half where that atom is much the lighter. The layer is held still too, so the stretch of a heavy atom's bond to one of its light atoms can be several times too low. The layer's copies are spectators, and whatever the equation names is added to them. Every structure has that same count, which stay whole on the slab but are arranged anew, and its energy is taken against the layer alone, as its own search arranged it, which needn't be the lowest way. What is added can squeeze the spectators into the rest of a small cell, which can cost more than on a wide face at this coverage. Only a metal atom that is added, bare or in a complex, may bond to spectators, and not if one of its ligands is their like. Any other bond to one counts as another species, and so as another step. Whether such a layer would form, or last at a process's temperature, isn't tested here. Each reactant and product is at its lowest found, in a cell of its own with the whole layer. But Ru(PhEt)(chd)* was sought by landing the free molecule, so a lower form may lie behind a barrier. A path may pass through such a form, and the values still count from the given one.", "the_layer_alone_in_rev-vdW-DF2": {"copies_by_their_bonds": {"H to 3 Ru": 8}}, "search": "The learned potential PET-MAD began 32 scans, tried tops in 48 further arrangements of the spectators, and refined the lowest. DFT tried 4 of its lowest paths, and a lower one may exist. Moves between sites, of the spectators too, are taken to be faster than the step.", "known_errors": ["Against 15 barriers of small molecules on Ru, Rh, Ir and NiAl, derived from measurements (three are those of functionals that match molecular beams, one of them RPBE), the mean absolute error was 0.41 eV (46% of the mean size) in rev-vdW-DF2, 0.50 (55%) in r²SCAN+rVV10, 0.35 (39%) in optB88-vdW and 0.16 (18%) in RPBE. On average rev-vdW-DF2 put the 7 from the gas 0.56 eV (77%) too low, the 5 splittings on the surface 0.29 eV (31%) too low and the 3 recombinations 0.28 eV (22%) too high. In rev-vdW-DF2, 29 differences between them of over 0.2 eV (0.87 on average) were 58% off, and 86% had the right sign. So rev-vdW-DF2 missed our pass mark (0.2 eV and 25%, with differences under 50% off and 85% right in sign). RPBE met it. Trends between faces are barely tested. No measured case had a halogen, a precursor or a large ligand, or was on Mo or a silicide.", "In all 26 whole reactions that were checked against tabulated enthalpies (of metal halides, carbonyls and RuO₄), all four methods put the way from the gaseous precursor to the film too far uphill, by a mean 1.6 to 1.9 eV a molecule (47% to 57% of the mean size). Their spread doesn't show this error, and how it's shared among the steps is unknown.", "That check is of clean faces. Among spectators only two values were checked, water's binding among O on Ru and CO's barrier to burning among O on Rh (with 0.44 of a layer, against the measured 0.5), and the mean absolute error was 0.18 eV (20% of the mean size) in rev-vdW-DF2, 0.33 (37%) in r²SCAN+rVV10, 0.18 (21%) in optB88-vdW and 0.27 (30%) in RPBE. These are too few for a pass.", "A lower arrangement may exist. A fragment that is no step's reactant has seldom had such a start.", "Of 161 random states and tops on covered faces, a search twice as long from another seed found one lower by over 0.1 eV for 29 (18%), by 1.12 eV at most, and only a higher one for 25. It found one for 1 of the 2 that had none.", "In 14 random cases with no spin in the narrower cells, VASP's r²SCAN+rVV10 gave the saddles' heights over their two ends within 0.008 eV of this program's on average (1.0% of their mean size), and 0.04 eV at worst."], "outcome": "On the lowest proposed path DFT couldn't converge this step's saddle, so the barrier is only an estimate, which may be too high or too low. The top is no stationary point: DFT relaxed it with its reacting coordinates held where PET-MAD's path was highest, and with springs on any other bond within the adsorbate that was about to part. Its distances from the slab were held too, as a first relaxation slid away from that point or was otherwise unsound. ", "in_rev-vdW-DF2": {"apart": {"Ru(PhEt)(chd)*": "C to 1 Ru (×5)"}, "at_the_top": {"bonds_to_the_slab_Å": {"C9–Ru(s)": [2.26], "C10–Ru(s)": [2.28], "C12–Ru(s)": [2.24], "C14–Ru(s)": [2.2], "C16–Ru(s)": [2.16], "C18–Ru(s)": [2.27]}, "own_bonds_Å": {"C2–C6": 1.52, "C6–C9": 1.53, "C9–C10": 1.47, "C10–C12": 1.43, "Ru1–C14": 2.39, "C12–C14": 1.47, "Ru1–H15": 1.98, "C14–H15": 1.15, "Ru1–C16": 2.12, "C14–C16": 1.48, "Ru1–H17": 1.82, "C16–H17": 1.21, "C9–C18": 1.47, "C16–C18": 1.44, "Ru1–C20": 2.12, "Ru1–C22": 2.12, "C20–C22": 1.44, "Ru1–C24": 2.14, "C22–C24": 1.44, "C24–C26": 1.51, "C26–C29": 1.54, "Ru1–C32": 2.12, "C20–C32": 1.44, "C29–C32": 1.51}, "bader_charge_e": -0.37, "bader_charges_e": {"Ru1": 0.48, "C2": 0.02, "C6": 0.06, "C9": -0.08, "C10": -0.11, "C12": -0.1, "C14": -0.17, "C16": -0.29, "C18": -0.11, "C20": -0.12, "C22": -0.11, "C24": -0.08, "C26": 0.04, "C29": 0.04, "C32": -0.08}, "work_function_eV": {"the_layer_alone": 5.3, "with_it": 4.17}, "wavenumbers_cm-1": "39i 27 48 57 69 82 97 100 119 122 167 173 212 252 257 275 326 375 380 391 403 445 456 474 510 517 548 563 582 596 654 678 722 755 758 782 800 812 839 840 851 863 877 878 910 923 953 974 979 986 993 1028 1044 1048 1088 1098 1117 1126 1154 1210 1213 1223 1240 1249 1291 1303 1309 1321 1338 1346 1355 1375 1381 1387 1390 1397 1409 1412 1418 1428 1430 1864 2477 2807 2849 2861 2869 2897 2913 2935 2966 2988 3007 3019 3028 3037 3041 3067 3086", "to_the_nearest_spectators_Å": ["H31–H(l) 2.08", "H4–H(l) 2.98", "H13–H(l) 3.15"]}}, "notes": ["The clean face's top is no saddle.", "In RPBE the reactant lies above the free molecule at this structure, so barriers and rates from that state mean little there."], "doubts": ["The barrier to getting through the layer from the gas has no estimate here, and may be what limits this step."], "run_times": ["a search for a fragment's layers with the learned potential PET-MAD (138 atoms): 2,236 s on 16 vCPUs (AMD EPYC).", "anneals by molecular dynamics, and relaxations with a learned potential, and not DFT (108 atoms): 97 s on one shared H100.", "relaxations with a learned potential, and not DFT (108 atoms): 1 s on one shared H100.", "rev-vdW-DF2 relaxation of a slab in our DFT code, 5 runs (108 atoms): 61 to 142 s each on 16 vCPUs (AMD EPYC, Intel Xeon).", "rev-vdW-DF2 single point on a slab in our DFT code, with a search for lower electronic states, 4 runs (108 to 141 atoms): 52 to 3,581 s each on 16 vCPUs (AMD EPYC, Intel Xeon).", "a search for a fragment's poses with the learned potential PET-MAD (133 atoms): 677 s on 16 vCPUs (AMD EPYC).", "a search for a step's saddles with the learned potential PET-MAD, 2 runs (133 to 141 atoms): 4,969 to 5,971 s each on 16 vCPUs (AMD EPYC, Intel Xeon).", "a search for a fragment's poses among spectators with the learned potential PET-MAD (141 atoms): 427 s on 16 vCPUs (AMD EPYC).", "rev-vdW-DF2 search for a saddle and its ends in our DFT code, with the learned potential PET-MAD choosing the steps (141 atoms): 15,641 s on 16 vCPUs (Intel Xeon).", "r²SCAN+rVV10 single point on a slab in our DFT code, with a search for lower electronic states, 2 runs (108 to 141 atoms): 416 to 1,657 s each on 16 vCPUs (AMD EPYC, Intel Xeon).", "optB88-vdW single point on a slab in our DFT code, with a search for lower electronic states, 2 runs (108 to 141 atoms): 87 to 138 s each on 16 vCPUs (AMD EPYC).", "RPBE single point on a slab in our DFT code, with a search for lower electronic states, 2 runs (108 to 141 atoms): 66 to 125 s each on 16 vCPUs (AMD EPYC).", "rev-vdW-DF2 relaxation of a held top in our DFT code, with the learned potential PET-MAD choosing the steps (141 atoms): 144 s on 16 vCPUs (AMD EPYC).", "rev-vdW-DF2 force constants of an adsorbate by finite differences in our DFT code, 6 runs (141 atoms): 1,356 to 4,663 s each on 16 vCPUs (AMD EPYC, Intel Xeon)."]}